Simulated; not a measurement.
{"material": "amorphous SiO₂/largely crystalline HfO₂ with an oxide layer of 50% Ta and 50% W, at 3.6×10¹⁴ cations/cm²", "family": "thinner and thicker dipole layers between amorphous silica and largely crystalline hafnia", "design": {"dopant": "W", "codopant": "Ta", "share": 50, "cations": 4}, "added_cations_1e14_per_cm2": {"Ta": 1.81, "W": 1.81}, "method": "Learned potentials made this structure. NEP89 quenched the two films, and PET-MAD relaxed them, and then, with every mass set to 25 u, melted the middle of the stack at 5000 K, held it at 3200 K for 4.5 ps, cooled it to 1400 K in 9 ps and then to 100 K, and relaxed it. r²SCAN at 500 eV (PAW, Γ point, dipole correction) then relaxed it for up to 12 steps, towards 0.12 eV/Å. Atoms tagged 0 stayed where the potentials put them, and those tagged 2 moved as one body. The undoped stacks' and crystalline oxides' values were calculated beforehand in the DFT code, with the same PAW files. A threshold shift is the vacuum step of a blank, which is the same stack with a layer of HfO₂, less this stack's. The blank's layer has as many cations as this one. What HSE06 adds to the blank is taken from a blank with eight. No cell was tested for whether bonds still join the silica to the hafnia.", "check_against_measurements": "At this dose the method failed its check. With La, Al and Y, mean shifts from the blank were 0.165 V off, where predicting no shift gives 0.166, though the three came out in the measured order. From the stack with no layer, which wasn't the check's zero, they were 0.05 V off. The measured values were interpolated or scaled from other doses, and the other elements and quantities are unchecked at this one. Measured with Ta alone, in other stacks: about +0.1 V from a cap of unknown dose (Sato et al., VLSI Symposium 2008). No measured shift was compared for W.", "limits": "There is no silicon channel, gate metal or fixed charge, and the layer was put at the interface by hand. The potentials have no explicit long-range electrostatics. PET-MAD's energies favour large dipoles more than r²SCAN's do, so it probably exaggerates differences between layers. The slab's free faces can set its gap. The melt's height is fixed by an assumed volume for each oxide, which the added thickness mostly repeats.", "note": "This is one small glass. Its step scatters from glass to glass by 0.6 to 1.2 V, depending on the layer, so only the mean of many is a prediction. A state's shares are as the DFT code divides it among the atoms, and another division would give other shares.", "zero_of_the_shifts": "The blank only adds HfO₂ to HfO₂, which should shift nothing, yet its vacuum step lies 0.21 ± 0.05 V from that of the stack with no layer, for an unknown cause. So the zero of these shifts is unsure by about that much, and those from the blank were mostly more negative than the measured ones. This layer's mean shift is negative from the blank and positive from the stack with no layer, so the calculation doesn't show which way it moves a threshold.", "threshold_shift_of_all_cells_V": {"mean": -0.165, "standard_error": 0.078, "cells": 126, "mean_from_the_stack_with_no_layer": 0.047}, "r2SCAN": {"vacuum_step_hafnia_less_silica_eV": -1.324, "slab_gap_eV": 3.0, "highest_filled_state_shares": {"O": 0.95, "Si": 0.0, "Hf": 0.04, "Ta": 0.0, "W": 0.0}, "lowest_empty_state_shares": {"O": 0.4, "Si": 0.01, "Hf": 0.03, "Ta": 0.01, "W": 0.55}, "threshold_shift_V": -0.922, "largest_force_left_eV_per_angstrom": 0.119, "dopants": {"Ta": {"effective_coordination_number": 4.95, "oxygen_bond_angstrom": 1.934, "share_of_its_oxygens_on_Si": 0.36, "share_of_its_oxygens_on_Hf": 0.64}, "W": {"effective_coordination_number": 4.64, "oxygen_bond_angstrom": 1.842, "share_of_its_oxygens_on_Si": 0.5, "share_of_its_oxygens_on_Hf": 0.5}}, "Si_O_Si_bridges": 42, "oxygens_on_one_Si": 12, "O_O_bonds": 0}, "structure_from_the_learned_potentials": {"cell_angstrom": [10.5, 10.5, 29.0], "elements": "O O O O Si Si O Si Si Si Si O O Si O O O O Si O O O Si O O O Si Si O Si Si Si Si O O O O Si O O O Si O Si O O O O Si O O O O O O Si Si O Si O O O O O Si O O O O Si O O Hf O O O O O O O O O O O O O O Hf O Hf O Hf O O Hf O O O O O Hf Hf O Hf O O O O O Hf O Hf Hf Hf O Hf O Hf O Hf O O O O O O Hf Hf Hf O Hf O O O Hf Hf Hf O O O O Hf Hf O Ta O O O O O O O O W O Ta O O W", "tags": "111001101011111101001001001001000101011101111011100000110100111010100101112111121122211222112212121121212222222112221212121211122212112121121112111111111111111", "positions_angstrom": [[0.805, 4.572, 11.318], [4.92, 8.204, 15.473], [3.288, 3.608, 17.719], [1.158, 9.436, 7.571], [10.282, 9.322, 8.377], [7.626, 7.112, 11.584], [7.615, 7.062, 13.207], [3.871, 9.848, 6.885], [3.55, 1.763, 14.417], [7.702, 5.45, 6.837], [3.756, 0.245, 9.768], [4.185, 6.677, 11.243], [1.007, 6.89, 10.066], [10.455, 7.842, 10.804], [4.955, 8.538, 12.852], [0.507, 1.997, 11.504], [6.388, 6.367, 6.638], [1.132, 10.474, 13.075], [8.786, 3.986, 9.23], [4.925, 8.612, 6.715], [10.232, 4.726, 9.009], [4.45, 1.598, 9.207], [5.206, 7.167, 7.398], [9.052, 9.789, 12.974], [5.641, 7.363, 8.963], [8.546, 9.056, 5.797], [4.127, 7.094, 12.816], [4.771, 2.083, 7.694], [7.656, 3.997, 6.102], [0.953, 5.291, 9.856], [1.164, 9.407, 5.959], [3.706, 4.853, 8.294], [9.131, 0.048, 6.2], [4.853, 4.89, 9.445], [3.899, 6.18, 7.358], [8.854, 3.494, 10.775], [9.299, 10.493, 7.83], [10.231, 3.405, 11.712], [6.938, 8.494, 11.102], [5.195, 6.244, 13.76], [9.624, 7.906, 7.917], [0.056, 9.297, 13.363], [2.713, 7.098, 13.55], [7.705, 10.342, 13.703], [4.835, 9.978, 10.658], [0.422, 7.996, 5.551], [2.473, 0.519, 10.724], [6.695, 5.926, 10.996], [5.35, 6.252, 10.156], [3.931, 3.467, 7.462], [6.352, 2.299, 7.561], [4.395, 0.877, 6.65], [0.125, 0.099, 5.494], [2.744, 9.601, 5.701], [9.619, 0.05, 15.385], [1.722, 1.082, 12.055], [9.46, 7.758, 6.281], [0.434, 8.146, 12.287], [7.792, 2.586, 6.908], [8.871, 6.288, 6.061], [7.678, 1.244, 14.465], [6.57, 0.084, 12.562], [9.074, 7.001, 10.922], [8.246, 1.367, 5.918], [5.807, 9.43, 11.766], [8.867, 2.793, 8.119], [2.794, 1.896, 12.995], [2.251, 5.004, 8.992], [7.91, 5.144, 8.442], [9.865, 3.887, 14.824], [3.472, 9.816, 8.473], [10.375, 9.252, 9.983], [1.268, 2.628, 17.449], [3.916, 8.231, 17.844], [1.469, 9.561, 23.503], [6.92, 7.769, 18.566], [1.462, 7.437, 16.932], [8.405, 3.522, 15.43], [5.492, 2.327, 19.287], [6.711, 6.062, 23.506], [2.993, 9.366, 19.903], [0.088, 5.32, 14.939], [1.783, 7.81, 21.687], [9.526, 9.565, 23.454], [9.523, 6.07, 23.461], [8.48, 4.422, 17.984], [7.398, 1.204, 17.261], [5.564, 0.813, 23.075], [4.313, 4.32, 21.494], [8.155, 6.066, 21.984], [5.59, 9.936, 19.599], [5.094, 7.979, 19.442], [4.313, 0.813, 21.488], [7.039, 4.315, 21.691], [7.094, 5.785, 17.971], [7.038, 0.814, 21.69], [3.074, 6.247, 19.792], [4.269, 6.073, 23.452], [0.261, 6.593, 19.341], [0.334, 2.742, 19.423], [5.567, 4.314, 23.078], [3.76, 0.752, 19.356], [7.037, 7.814, 21.693], [4.439, 4.027, 19.416], [1.786, 0.813, 21.686], [9.566, 0.814, 21.5], [9.525, 2.564, 23.455], [6.712, 9.564, 23.506], [1.784, 4.316, 21.681], [2.901, 9.562, 21.97], [4.27, 9.565, 23.443], [10.411, 0.798, 19.544], [1.455, 6.697, 15.102], [0.321, 0.812, 23.081], [9.565, 4.316, 21.501], [5.563, 7.814, 23.079], [4.118, 0.301, 14.731], [0.321, 4.313, 23.082], [7.066, 6.517, 15.953], [0.319, 7.811, 23.085], [10.031, 0.992, 17.569], [1.468, 6.059, 23.505], [9.215, 8.092, 17.253], [1.468, 2.566, 23.498], [8.448, 9.877, 19.788], [8.331, 6.093, 19.815], [7.012, 0.931, 19.183], [2.904, 6.064, 21.973], [8.153, 9.564, 21.982], [4.271, 2.565, 23.442], [9.98, 4.641, 19.242], [6.712, 2.564, 23.502], [0.108, 2.655, 15.677], [3.084, 2.62, 19.991], [8.156, 2.564, 21.981], [9.087, 7.964, 19.202], [2.902, 2.566, 21.968], [0.761, 4.471, 17.696], [8.324, 2.199, 19.896], [9.566, 7.811, 21.5], [0.391, 9.231, 18.918], [1.925, 7.666, 18.912], [0.088, 9.391, 16.688], [4.313, 7.812, 21.49], [3.887, 9.659, 16.333], [7.188, 9.132, 14.694], [5.562, 4.502, 16.855], [9.81, 3.535, 13.242], [5.564, 5.713, 19.252], [0.339, 8.431, 14.739], [2.088, 9.853, 16.301], [4.465, 0.49, 17.461], [1.879, 0.943, 18.595], [4.069, 3.952, 16.047], [4.69, 2.985, 14.556], [8.717, 1.652, 16.017], [2.734, 2.391, 15.731], [3.1, 5.316, 15.538], [6.382, 7.449, 14.642]]}, "structure_after_r2SCAN": {"cell_angstrom": [10.5, 10.5, 29.0], "elements": "O O O O Si Si O Si Si Si Si O O Si O O O O Si O O O Si O O O Si Si O Si Si Si Si O O O O Si O O O Si O Si O O O O Si O O O O O O Si Si O Si O O O O O Si O O O O Si O O Hf O O O O O O O O O O O O O O Hf O Hf O Hf O O Hf O O O O O Hf Hf O Hf O O O O O Hf O Hf Hf Hf O Hf O Hf O Hf O O O O O O Hf Hf Hf O Hf O O O Hf Hf Hf O O O O Hf Hf O Ta O O O O O O O O W O Ta O O W", "tags": "111001101011111101001001001001000101011101111011100000110100111010100101112111121122211222112212121121212222222112221212121211122212112121121112111111111111111", "positions_angstrom": [[0.835, 4.65, 11.281], [5.132, 8.566, 15.467], [3.472, 3.966, 17.647], [1.158, 9.436, 7.571], [10.282, 9.322, 8.377], [7.698, 7.186, 11.55], [7.703, 7.201, 13.172], [3.871, 9.848, 6.885], [3.741, 2.11, 14.365], [7.702, 5.45, 6.837], [3.788, 0.244, 9.769], [4.281, 6.771, 11.317], [1.054, 6.949, 10.046], [10.522, 7.902, 10.818], [5.177, 8.681, 12.846], [0.581, 2.091, 11.581], [6.388, 6.367, 6.638], [1.372, 10.586, 13.09], [8.786, 3.986, 9.23], [4.925, 8.612, 6.715], [10.222, 4.763, 8.994], [4.45, 1.598, 9.207], [5.206, 7.167, 7.398], [9.256, 10.078, 12.912], [5.641, 7.363, 8.963], [8.546, 9.056, 5.797], [4.264, 7.278, 12.865], [4.771, 2.083, 7.694], [7.656, 3.997, 6.102], [0.95, 5.35, 9.82], [1.164, 9.407, 5.959], [3.706, 4.853, 8.294], [9.131, 0.048, 6.2], [4.827, 4.927, 9.482], [3.899, 6.18, 7.358], [8.898, 3.507, 10.776], [9.299, 10.493, 7.83], [10.28, 3.495, 11.714], [7.074, 8.588, 11.031], [5.298, 6.462, 13.87], [9.624, 7.906, 7.917], [0.212, 9.488, 13.329], [2.845, 7.41, 13.579], [7.876, 10.603, 13.592], [4.908, 10.003, 10.632], [0.422, 7.996, 5.551], [2.552, 0.601, 10.748], [6.75, 5.999, 10.982], [5.371, 6.285, 10.181], [3.931, 3.467, 7.462], [6.352, 2.299, 7.561], [4.395, 0.877, 6.65], [0.125, 0.099, 5.494], [2.744, 9.601, 5.701], [9.878, 0.401, 15.314], [1.864, 1.238, 12.078], [9.46, 7.758, 6.281], [0.5, 8.271, 12.29], [7.792, 2.586, 6.908], [8.871, 6.288, 6.061], [7.849, 1.496, 14.376], [6.75, 0.258, 12.423], [9.161, 7.03, 10.932], [8.246, 1.367, 5.918], [5.975, 9.557, 11.701], [8.867, 2.793, 8.119], [2.928, 2.129, 12.961], [2.251, 5.004, 8.992], [7.91, 5.144, 8.442], [9.999, 4.203, 14.777], [3.472, 9.816, 8.473], [10.394, 9.291, 9.977], [1.454, 3.059, 17.388], [4.14, 8.676, 17.831], [1.707, 10.05, 23.463], [7.152, 8.236, 18.555], [1.684, 7.851, 16.924], [8.558, 3.823, 15.425], [5.698, 2.794, 19.225], [6.95, 6.552, 23.466], [3.22, 9.849, 19.868], [0.228, 5.63, 14.849], [2.022, 8.3, 21.646], [9.765, 10.055, 23.414], [9.762, 6.559, 23.421], [8.695, 4.89, 17.947], [7.6, 1.52, 17.21], [5.802, 1.302, 23.035], [4.552, 4.81, 21.453], [8.394, 6.556, 21.944], [5.809, 10.41, 19.568], [5.334, 8.449, 19.422], [4.552, 1.302, 21.448], [7.278, 4.804, 21.65], [7.308, 6.244, 17.981], [7.277, 1.304, 21.65], [3.291, 6.713, 19.764], [4.508, 6.562, 23.411], [0.486, 7.046, 19.306], [0.531, 3.199, 19.34], [5.806, 4.804, 23.038], [3.962, 1.227, 19.302], [7.276, 8.304, 21.653], [4.633, 4.494, 19.341], [2.025, 1.302, 21.646], [9.804, 1.304, 21.46], [9.764, 3.054, 23.415], [6.951, 10.054, 23.466], [2.023, 4.806, 21.641], [3.14, 10.052, 21.93], [4.509, 10.055, 23.403], [10.611, 1.25, 19.489], [1.595, 6.998, 15.14], [0.56, 1.302, 23.041], [9.803, 4.806, 21.461], [5.802, 8.303, 23.039], [4.377, 0.674, 14.686], [0.56, 4.803, 23.042], [7.281, 6.876, 15.954], [0.557, 8.301, 23.044], [10.216, 1.375, 17.52], [1.706, 6.549, 23.464], [9.446, 8.493, 17.24], [1.707, 3.056, 23.457], [8.677, 10.353, 19.757], [8.557, 6.555, 19.785], [7.217, 1.399, 19.146], [3.143, 6.554, 21.933], [8.392, 10.054, 21.942], [4.509, 3.055, 23.402], [10.204, 5.1, 19.18], [6.951, 3.054, 23.462], [0.294, 3.008, 15.621], [3.296, 3.109, 19.945], [8.394, 3.054, 21.941], [9.311, 8.428, 19.183], [3.141, 3.055, 21.928], [0.959, 4.917, 17.602], [8.54, 2.663, 19.846], [9.805, 8.301, 21.46], [0.615, 9.674, 18.899], [2.154, 8.132, 18.897], [0.317, 9.78, 16.657], [4.552, 8.302, 21.45], [4.105, 10.052, 16.302], [7.405, 9.376, 14.58], [5.717, 4.907, 16.884], [9.871, 3.755, 13.228], [5.77, 6.184, 19.25], [0.47, 8.697, 14.745], [2.31, 10.252, 16.234], [4.65, 0.912, 17.414], [2.08, 1.395, 18.551], [4.275, 4.326, 15.994], [4.843, 3.372, 14.467], [8.895, 1.945, 15.934], [2.939, 2.752, 15.678], [3.249, 5.67, 15.542], [6.537, 7.727, 14.616]]}, "run_times": ["melt and quench of 2 cells with the learned potential PET-MAD, 64 runs (159 atoms): 2,509 to 5,052 s each on 4 vCPUs (AMD EPYC, Intel Xeon).", "r²SCAN relaxation, 128 runs (159 atoms): 104 to 680 s each on 16 vCPUs (AMD EPYC, Intel Xeon).", "HSE06 single point, 4 runs (159 atoms): 399 to 726 s each on 16 vCPUs (AMD EPYC)."]}